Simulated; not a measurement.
{"formula": "K5NaF6", "space_group": "C2/m", "property": "electric field gradients and quadrupole couplings", "method": {"name": "r²SCAN", "program": "dft", "known_error": "In our tests on 74 crystals, 83 quadrupole couplings of various elements lay typically 10% from the measured ones, and within 25% four times in five, though small ones can be far off."}, "notes": ["The gradients are for atoms at rest. Vzz is the tensor's principal value of largest size. A coupling is the size of eQVzz/h, for the isotope's tabulated quadrupole moment Q (Stone, IAEA, INDC(NDS)-0833, 2021). A site's number counts its element's sites in the structure's order.", "The remaining notes are on the crystal's structure and ground state.", "The gap of a halide in r²SCAN is typically 25 to 35% too narrow, by our tests."], "structure": {"cell": {"a": 6.388, "b": 11.061, "c": 6.37, "beta": 109.56}, "sites": [["K", "2a", 0, 0, 0], ["K", "4g", 0, 0.3328, 0], ["K", "4h", 0, 0.1667, 0.5], ["Na", "2d", 0, 0.5, 0.5], ["F", "4i", 0.2679, 0, 0.7359], ["F", "8j", 0.2364, 0.3435, 0.7394]], "relaxed_in": "r²SCAN", "starting_structure": "a calculated one from the Alexandria database"}, "values": {"sites": {"K1": {"Vzz_1e21_V_per_m2": -2.35, "asymmetry": 0.77, "isotope": "39K", "quadrupole_coupling_size_MHz": 3.43, "highest_NQR_line_MHz": 1.88}, "K2": {"Vzz_1e21_V_per_m2": -1.36, "asymmetry": 0.42, "isotope": "39K", "quadrupole_coupling_size_MHz": 1.98, "highest_NQR_line_MHz": 1.02}, "K3": {"Vzz_1e21_V_per_m2": 1.28, "asymmetry": 0.02, "isotope": "39K", "quadrupole_coupling_size_MHz": 1.86, "highest_NQR_line_MHz": 0.932}, "Na": {"Vzz_1e21_V_per_m2": -0.129, "asymmetry": 0.43, "Vzz_axis": "towards a neighbouring F", "isotope": "23Na", "quadrupole_coupling_size_MHz": 0.324, "highest_NQR_line_MHz": 0.167}, "F1": {"Vzz_1e21_V_per_m2": 1.22, "asymmetry": 0.28}, "F2": {"Vzz_1e21_V_per_m2": 1.21, "asymmetry": 0.14}}}, "ground_state": {"method": "r²SCAN", "program": "dft", "energy_above_hull_meV_per_atom": 24, "magnetic_order": "none"}, "run_times": {"this_property": ["r²SCAN single point with electric field gradients (12 atoms, 192 k-points): 14 s on 4 vCPUs (Intel Xeon)."]}}